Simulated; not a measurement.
{"material": "amorphous SiO₂/largely crystalline HfO₂ with an oxide layer of 50% Dy and 50% Ra", "family": "dipole layers between amorphous silica and largely crystalline hafnia", "design": {"dopant": "Dy", "codopant": "Ra", "share": 50}, "added_cations_1e14_per_cm2": {"Dy": 3.63, "Ra": 3.63}, "method": "Learned potentials made this structure. NEP89 quenched the two films, and PET-MAD relaxed them, and then, with every mass set to 25 u, melted the middle of the stack at 5000 K, held it at 3200 K for 4.5 ps, cooled it to 1400 K in 9 ps and then to 100 K, and relaxed it. r²SCAN in our DFT code at 500 eV (PAW, Γ point, dipole correction) then relaxed it for up to 12 steps, towards 0.12 eV/Å. Atoms tagged 0 stayed where the potentials put them, and those tagged 2 moved as one body. The undoped stacks' and crystalline oxides' values were calculated beforehand in our DFT code, with the same PAW files. A threshold shift is the vacuum step of a blank, which is the same stack with a layer of HfO₂, less this stack's. The learned potential is poor for open 4f shells, so it melted Y in place of Dy, and only the DFT relaxation tells the two apart. There Dy is trivalent, with its 4f electrons held in the core, so their levels are left out of the gap.", "check_against_measurements": "This method missed its check: for six elements, differences between mean shifts were 0.32 V off, where 0.25 was allowed and predicting no change gives 0.44. That supports a large change's direction, and not its size. The other quantities are unchecked. Measured with Dy alone, in other stacks: about −0.25 V from a 1 nm cap, of which an unknown share reached the interface (Van Elshocht et al., Journal of Vacuum Science and Technology B 27, 209, 2009). No measured shift was compared for Ra.", "limits": "There is no silicon channel, gate metal or fixed charge, and the layer was put at the interface by hand. The potentials have no explicit long-range electrostatics. PET-MAD's energies favour large dipoles more than r²SCAN's do, so it probably exaggerates differences between layers. The slab's free faces can set its gap. The melt's height is fixed by an assumed volume for each oxide, which the added thickness mostly repeats.", "note": "This is one small glass. Its step scatters from glass to glass by 0.6 to 1.2 V, depending on the layer, so only the mean of many is a prediction. A state's shares are as our DFT code divides it among the atoms, and another division would give other shares.", "caution": "Some of these results are doubtful; see the notes after them.", "zero_of_the_shifts": "The blank only adds HfO₂ to HfO₂, which should shift nothing, yet its vacuum step lies 0.26 ± 0.05 V from that of the stack with no layer, for an unknown cause. So the zero of these shifts is unsure by about that much, and those from the blank were mostly more negative than the measured ones.", "threshold_shift_of_all_cells_V": {"mean": -0.805, "standard_error": 0.084, "cells": 126, "mean_from_the_stack_with_no_layer": -0.534}, "r2SCAN": {"vacuum_step_hafnia_less_silica_eV": -0.31, "slab_gap_eV": 3.745, "highest_filled_state_shares": {"O": 0.86, "Si": 0.0, "Hf": 0.01, "Dy": 0.02, "Ra": 0.1}, "lowest_empty_state_shares": {"O": 0.63, "Si": 0.12, "Hf": 0.02, "Dy": 0.1, "Ra": 0.13}, "threshold_shift_V": -1.105, "largest_force_left_eV_per_angstrom": 0.086, "dopants": {"Dy": {"effective_coordination_number": 5.15, "oxygen_bond_angstrom": 2.237, "share_of_its_oxygens_on_Si": 0.45, "share_of_its_oxygens_on_Hf": 0.65}, "Ra": {"effective_coordination_number": 4.82, "oxygen_bond_angstrom": 2.72, "share_of_its_oxygens_on_Si": 0.16, "share_of_its_oxygens_on_Hf": 0.84}}, "Si_O_Si_bridges": 42, "oxygens_on_one_Si": 12, "O_O_bonds": 0}, "structure_from_the_learned_potentials": {"cell_angstrom": [10.5, 10.5, 30.0], "elements": "O O O O O Si Si O Si Si Si O Si Si O O O Si O Si Si O O Si Si Si O O O O O Si O O O O O O O O Si O O O Si O O O O O O O O Si O O O Si Si O Si Si Si O Si O Si O O O O O Hf O O O Hf O Hf O O O O O O O Hf O O O Hf Hf O O O O Hf O O O O O O Hf Hf O Hf O Hf O O Hf O O Hf Hf O O Hf O Hf O Hf O Hf O Hf O O Hf O Hf O O Hf O O O O O O O Hf Hf O Dy O O Dy Dy Ra O Ra O Ra Dy O O O O Ra O", "tags": "101011000000111100101101001100010011001110100001010111001011010010110110211222221212112212212221212111111112222111222112211211122212121221211211111111111111111111", "positions_angstrom": [[9.356, 7.246, 10.708], [6.463, 9.793, 5.457], [2.964, 4.132, 12.791], [7.145, 3.904, 5.838], [10.486, 2.372, 13.736], [9.337, 0.692, 9.211], [5.062, 9.721, 6.295], [4.737, 3.018, 6.381], [2.286, 0.317, 6.375], [1.471, 7.931, 7.644], [6.609, 5.971, 8.73], [3.157, 4.156, 8.111], [3.788, 4.831, 11.62], [8.438, 5.943, 10.998], [1.107, 8.032, 9.257], [6.98, 6.034, 10.267], [5.326, 6.929, 8.356], [5.747, 4.28, 6.573], [4.949, 6.035, 16.894], [3.699, 2.698, 7.571], [0.08, 8.425, 10.492], [2.343, 2.814, 10.163], [3.79, 0.089, 5.739], [6.303, 6.335, 12.838], [8.681, 3.822, 6.406], [6.807, 9.943, 8.724], [9.86, 9.869, 9.995], [6.722, 7.882, 12.551], [4.597, 8.189, 6.185], [6.177, 4.528, 8.124], [0.676, 4.201, 8.75], [3.946, 2.428, 10.236], [8.748, 3.639, 8.025], [8.982, 10.395, 5.518], [9.816, 4.039, 15.758], [7.762, 5.599, 12.49], [1.889, 9.407, 7.086], [8.011, 6.479, 8.009], [9.74, 2.117, 9.994], [7.696, 0.764, 9.15], [2.158, 4.268, 9.385], [4.516, 2.015, 8.79], [6.334, 1.988, 12.241], [9.978, 0.842, 7.734], [9.97, 1.032, 6.118], [5.452, 10.163, 7.834], [8.366, 7.775, 5.695], [3.87, 1.271, 11.361], [2.732, 6.909, 7.391], [0.803, 8.545, 11.9], [0.962, 0.732, 5.51], [5.938, 6.116, 14.403], [4.702, 3.749, 10.785], [5.704, 5.186, 15.746], [9.45, 2.54, 5.759], [2.49, 1.681, 7.248], [7.998, 10.224, 12.458], [7.912, 9.303, 6.036], [6.778, 9.345, 11.821], [6.633, 9.203, 10.182], [9.066, 6.73, 6.75], [0.248, 2.832, 15.293], [4.341, 6.862, 7.046], [4.889, 5.607, 6.141], [5.075, 1.056, 12.477], [9.337, 5.275, 6.068], [9.728, 3.632, 9.304], [5.372, 9.969, 12.373], [0.046, 7.358, 7.08], [2.679, 5.382, 10.47], [9.206, 4.57, 10.54], [7.828, 9.237, 7.67], [9.549, 9.441, 23.003], [9.43, 9.504, 20.844], [1.481, 5.732, 20.327], [0.162, 0.691, 22.724], [6.881, 7.69, 24.094], [5.729, 2.441, 24.533], [4.29, 2.439, 23.014], [2.921, 9.432, 24.476], [3.588, 0.382, 16.475], [0.477, 5.941, 24.539], [3.571, 7.327, 18.752], [5.73, 5.944, 24.533], [8.9, 8.166, 18.508], [1.616, 2.45, 20.514], [6.882, 4.191, 24.099], [2.92, 5.936, 24.487], [8.941, 3.751, 18.475], [0.163, 4.189, 22.727], [9.546, 2.441, 23.006], [10.38, 9.522, 18.759], [2.884, 0.689, 22.528], [5.41, 4.189, 22.717], [2.921, 2.431, 24.492], [4.075, 5.825, 20.854], [9.548, 5.941, 23.002], [9.389, 2.475, 20.855], [0.478, 2.438, 24.543], [2.109, 5.933, 15.968], [6.88, 2.248, 20.459], [8.902, 5.949, 20.71], [4.315, 0.999, 18.96], [8.113, 3.172, 16.647], [5.037, 5.954, 18.982], [6.87, 9.625, 20.245], [2.906, 0.802, 20.33], [5.411, 7.687, 22.708], [4.292, 5.937, 23.013], [2.887, 7.677, 22.528], [8.168, 2.445, 24.471], [2.908, 4.373, 16.642], [1.489, 0.462, 18.752], [6.455, 7.181, 19.422], [1.63, 7.686, 24.113], [1.628, 4.186, 24.119], [8.137, 4.191, 22.514], [4.114, 2.544, 20.911], [2.595, 7.499, 20.453], [8.137, 0.695, 22.514], [6.878, 0.692, 24.097], [1.016, 8.242, 19.63], [8.076, 0.638, 20.45], [8.168, 9.442, 24.464], [2.625, 4.167, 20.38], [10.474, 1.653, 16.424], [8.14, 4.085, 20.374], [2.885, 4.179, 22.535], [0.478, 9.439, 24.54], [4.294, 9.437, 23.005], [1.914, 2.956, 15.361], [1.63, 0.687, 24.115], [7.2, 4.812, 16.219], [0.165, 7.692, 22.719], [8.039, 7.88, 20.325], [5.73, 9.441, 24.527], [8.169, 5.945, 24.466], [9.112, 0.665, 18.71], [8.139, 7.689, 22.512], [0.538, 9.237, 16.82], [3.55, 9.416, 20.804], [5.408, 0.691, 22.712], [5.397, 2.658, 19.226], [1.667, 0.33, 16.34], [1.656, 0.09, 14.399], [0.165, 2.34, 18.912], [6.401, 4.503, 19.49], [4.728, 3.873, 15.602], [5.397, 1.374, 15.714], [2.247, 2.08, 13.245], [8.589, 9.492, 15.141], [6.397, 10.034, 15.863], [5.261, 9.26, 18.05], [6.451, 2.298, 17.498], [2.361, 8.001, 13.806], [8.339, 1.93, 12.862], [4.862, 5.987, 12.099], [7.778, 2.01, 14.957], [1.525, 3.878, 18.051], [4.261, 1.374, 13.821], [0.084, 6.134, 17.776], [3.944, 4.123, 18.651]]}, "structure_after_r2SCAN": {"cell_angstrom": [10.5, 10.5, 30.0], "elements": "O O O O O Si Si O Si Si Si O Si Si O O O Si O Si Si O O Si Si Si O O O O O Si O O O O O O O O Si O O O Si O O O O O O O O Si O O O Si Si O Si Si Si O Si O Si O O O O O Hf O O O Hf O Hf O O O O O O O Hf O O O Hf Hf O O O O Hf O O O O O O Hf Hf O Hf O Hf O O Hf O O Hf Hf O O Hf O Hf O Hf O Hf O Hf O O Hf O Hf O O Hf O O O O O O O Hf Hf O Dy O O Dy Dy Ra O Ra O Ra Dy O O O O Ra O", "tags": "101011000000111100101101001100010011001110100001010111001011010010110110211222221212112212212221212111111112222111222112211211122212121221211211111111111111111111", "positions_angstrom": [[9.407, 7.257, 10.662], [6.463, 9.793, 5.457], [3.076, 4.313, 12.724], [7.145, 3.904, 5.838], [10.636, 2.63, 13.491], [9.339, 0.687, 9.212], [5.062, 9.721, 6.295], [4.737, 3.018, 6.381], [2.286, 0.317, 6.375], [1.471, 7.931, 7.644], [6.609, 5.971, 8.73], [3.157, 4.156, 8.111], [3.852, 4.986, 11.526], [8.49, 5.968, 10.973], [1.131, 8.049, 9.238], [7.028, 6.042, 10.245], [5.326, 6.929, 8.356], [5.747, 4.28, 6.573], [5.086, 6.08, 16.694], [3.699, 2.698, 7.571], [0.121, 8.44, 10.489], [2.38, 2.882, 10.203], [3.79, 0.089, 5.739], [6.35, 6.433, 12.722], [8.681, 3.822, 6.406], [6.807, 9.943, 8.724], [9.887, 9.87, 9.963], [6.807, 7.972, 12.507], [4.597, 8.189, 6.185], [6.177, 4.528, 8.124], [0.676, 4.201, 8.75], [4.001, 2.521, 10.224], [8.748, 3.639, 8.025], [8.982, 10.395, 5.518], [9.974, 4.297, 15.508], [7.822, 5.685, 12.456], [1.889, 9.407, 7.086], [8.011, 6.479, 8.009], [9.743, 2.118, 9.984], [7.703, 0.769, 9.116], [2.16, 4.306, 9.384], [4.516, 2.015, 8.79], [6.497, 2.072, 12.006], [9.978, 0.842, 7.734], [9.97, 1.032, 6.118], [5.452, 10.163, 7.834], [8.366, 7.775, 5.695], [3.972, 1.351, 11.314], [2.732, 6.909, 7.391], [0.868, 8.553, 11.869], [0.962, 0.732, 5.51], [5.922, 6.152, 14.238], [4.742, 3.874, 10.686], [5.833, 5.202, 15.567], [9.45, 2.54, 5.759], [2.49, 1.681, 7.248], [8.12, 10.289, 12.309], [7.912, 9.303, 6.036], [6.851, 9.427, 11.788], [6.64, 9.204, 10.156], [9.066, 6.73, 6.75], [0.378, 3.069, 15.055], [4.341, 6.862, 7.046], [4.889, 5.607, 6.141], [5.231, 1.198, 12.39], [9.337, 5.275, 6.068], [9.733, 3.632, 9.303], [5.476, 10.1, 12.338], [0.046, 7.358, 7.08], [2.706, 5.474, 10.374], [9.23, 4.579, 10.523], [7.828, 9.237, 7.67], [9.704, 9.586, 22.724], [9.612, 9.659, 20.563], [1.644, 5.878, 20.109], [0.317, 0.836, 22.444], [7.036, 7.836, 23.815], [5.884, 2.586, 24.254], [4.445, 2.584, 22.734], [3.076, 9.578, 24.196], [3.678, 0.383, 16.196], [0.632, 6.087, 24.26], [3.715, 7.428, 18.49], [5.885, 6.09, 24.254], [9.046, 8.345, 18.207], [1.784, 2.573, 20.286], [7.037, 4.337, 23.82], [3.075, 6.081, 24.208], [9.122, 3.898, 18.231], [0.318, 4.335, 22.447], [9.702, 2.587, 22.727], [10.54, 9.677, 18.476], [3.039, 0.835, 22.249], [5.565, 4.334, 22.438], [3.076, 2.577, 24.213], [4.235, 5.962, 20.6], [9.703, 6.087, 22.723], [9.562, 2.618, 20.591], [0.633, 2.584, 24.264], [2.266, 6.058, 15.779], [7.051, 2.389, 20.217], [9.072, 6.096, 20.423], [4.454, 1.187, 18.624], [8.329, 3.232, 16.406], [5.199, 6.08, 18.762], [7.049, 9.764, 19.991], [3.086, 0.951, 20.025], [5.566, 7.833, 22.429], [4.448, 6.082, 22.734], [3.042, 7.822, 22.248], [8.324, 2.59, 24.192], [3.073, 4.512, 16.448], [1.637, 0.637, 18.466], [6.634, 7.309, 19.139], [1.785, 7.832, 23.833], [1.783, 4.331, 23.84], [8.292, 4.336, 22.235], [4.285, 2.676, 20.637], [2.744, 7.643, 20.171], [8.292, 0.84, 22.235], [7.033, 0.837, 23.817], [1.18, 8.394, 19.338], [8.243, 0.778, 20.176], [8.324, 9.587, 24.185], [2.768, 4.299, 20.096], [10.517, 1.918, 16.203], [8.309, 4.228, 20.101], [3.04, 4.324, 22.256], [0.634, 9.584, 24.261], [4.449, 9.583, 22.726], [2.048, 3.066, 15.208], [1.785, 0.832, 23.835], [7.344, 4.845, 15.961], [0.32, 7.837, 22.439], [8.207, 8.029, 20.026], [5.885, 9.586, 24.247], [8.324, 6.09, 24.187], [9.285, 0.83, 18.446], [8.294, 7.834, 22.232], [0.675, 9.441, 16.516], [3.717, 9.567, 20.503], [5.563, 0.836, 22.432], [5.58, 2.806, 18.975], [1.775, 0.568, 16.091], [1.735, 0.345, 14.151], [0.326, 2.492, 18.685], [6.579, 4.642, 19.238], [4.862, 3.896, 15.448], [5.528, 1.428, 15.606], [2.381, 2.217, 13.075], [8.739, 9.495, 15.012], [6.518, 10.107, 15.594], [5.388, 9.359, 17.838], [6.688, 2.39, 17.298], [2.542, 8.158, 13.812], [8.502, 1.964, 12.702], [4.927, 6.164, 11.912], [7.935, 2.079, 14.739], [1.727, 4.034, 17.91], [4.452, 1.637, 13.708], [0.193, 6.23, 17.625], [4.131, 4.246, 18.422]]}, "notes_on_the_results": {"known_limit": "Where our DFT code holds a lanthanide's 4f shell in the core, it uses pslibrary's PAW files with an added f projector. That projector was set by agreement with VASP, so a repeat in VASP isn't wholly independent. "}, "run_times": ["melt and quench of 2 cells with the learned potential PET-MAD, 64 runs (162 atoms): 3,016 to 5,166 s each on 4 vCPUs (AMD EPYC, Intel Xeon).", "r²SCAN relaxation in our DFT code, 126 runs (162 atoms): 286 to 3,027 s each on 16 vCPUs (AMD EPYC, Intel Xeon).", "HSE06 single point in our DFT code, 4 runs (162 atoms): 567 to 840 s each on 16 vCPUs (AMD EPYC)."]}